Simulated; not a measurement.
{"formula": "TaNb4Mo5", "space_group": "P4/mmm", "property": "orbital make-up of the electronic states", "method": {"name": "r²SCAN, with Löwdin's projections of the states", "program": "our DFT code", "known_error": "In our tests on 61 crystals, our DFT code and VASP agreed within 0.05 eV on a centre and 1 point on a share nine times in ten, but another choice of orbitals often changes a share by 10 to 60% of itself, and typically moves a centre by 0.1 eV, or by 0.3 for an early metal's d and 0.7 for a metal's p."}, "notes": ["Our DFT code projects the states on free atoms' orbitals, made orthogonal by Löwdin's method, and our own script averages over energy, so counts and shares are approximate.", "A shell's centre is the mean energy of the middle 80% of its filled states, over all its element's atoms, and its marks are the means around their 10% and 90% points. Its count includes its share of the bonds, so a formally empty shell has one too.", "Energies are from the Fermi level, and states are counted down to −17 eV. A shell may have gaps between its marks, so its centre is a mean and needn't be a level. Weight in a distant band can pull a mark far out, and the centre too.", "Densities of states are of both spins, and are converged to about 5%, except beside narrow peaks and in dips. Those at the Fermi level are averaged over about 0.1 eV, so beside a steep edge they take in its tail.", "The rest of the states lies in shells that aren't named, such as most elements' outer s, or in no orbital, as between the atoms. Most metals' empty p shells aren't projected on, so their neighbours' counts and shares take in part of that weight.", "These states are calculated without spin–orbit coupling, which would split Ta 5d."], "structure": {"cell": {"a": 3.217, "c": 16.087}, "sites": [["Ta", "1a", 0, 0, 0], ["Nb", "2g", 0, 0, 0.1998], ["Nb", "2g", 0, 0, 0.4], ["Mo", "1d", 0.5, 0.5, 0.5], ["Mo", "2h", 0.5, 0.5, 0.1001], ["Mo", "2h", 0.5, 0.5, 0.3]], "relaxed_in": "r²SCAN", "starting_structure": "a calculated one from the Alexandria database"}, "values": {"filled_shells": {"Ta 5d": {"electrons_per_atom": 3.9, "centre_eV": -2.13, "lower_mark_eV": -3.9, "upper_mark_eV": -0.5}, "Nb 4d": {"electrons_per_atom": 4.1, "centre_eV": -2.1, "lower_mark_eV": -3.8, "upper_mark_eV": -0.6}, "Mo 4d": {"electrons_per_atom": 5.3, "centre_eV": -2.01, "lower_mark_eV": -3.7, "upper_mark_eV": -0.5}}, "states_at_the_fermi_level_per_eV_per_atom": 0.58, "mean_states_per_eV_per_atom_in_ranges_from_the_fermi_level": {"−1.5 to 0 eV": 1.24, "−0.3 to 0 eV": 0.67, "0 to 0.3 eV": 0.57, "0 to 1.5 eV": 0.46}, "shares_at_the_fermi_level_percent": {"Mo 4d": 46, "Nb 4d": 27, "Ta 5d": 6, "the rest": 20}, "states_at_the_fermi_level_per_eV_per_atom_of_its_element": {"Ta 5d": 0.36, "Nb 4d": 0.39, "Mo 4d": 0.53}}, "ground_state": {"method": "r²SCAN", "program": "our DFT code", "energy_above_hull_meV_per_atom": 2, "magnetic_order": "none"}, "notes_on_the_results": {"notes": ["Within 1.5 eV of the Fermi level the density of states, per eV and atom and averaged over about 0.1 eV, is highest (1.85) at −0.75 eV. It stays above half of that from −2.43 to −0.28 eV, which reaches beyond those 1.5 eV. Within 1.5 eV of the Fermi level it is lowest (0.30) at +1.00 eV."]}, "run_times": {"this_property": ["Our DFT code, r²SCAN single point with density of states (10 atoms, 363 k-points, 1,600-point k-mesh for the density of states): 18 s on 16 vCPUs (AMD EPYC)."]}}